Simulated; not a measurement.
{"formula": "AgInAl4Te8", "space_group": "C2", "property": "electric field gradients and quadrupole couplings", "method": {"name": "r²SCAN+rVV10", "program": "dft", "known_error": "In our tests on 74 crystals, 83 quadrupole couplings of various elements lay typically 10% from the measured ones, and within 25% four times in five, though small ones can be far off."}, "notes": ["The gradients are for atoms at rest. Vzz is the tensor's principal value of largest size. A coupling is the size of eQVzz/h, for the isotope's tabulated quadrupole moment Q (Stone, IAEA, INDC(NDS)-0833, 2021). A site's number counts its element's sites in the structure's order.", "Spin–orbit coupling is left out, which can move the gradients at and beside In and Te. In our tests it moved some heavy elements' by next to nothing, and Bi's in Bi₂Se₃ by over half.", "The remaining notes are on the crystal's structure and ground state.", "r²SCAN+rVV10 puts Cu's and Ag's filled d levels too high, so such a compound's gap is typically 0.6 to 1.1 eV too narrow, and can close.", "With spin–orbit coupling a gap in r²SCAN+rVV10 is usually too narrow, so it needn't be nearer the real one than the gap without."], "caution": "Some of these results are doubtful; see the notes after them.", "values": {"sites": {"Ag": {"Vzz_1e21_V_per_m2": -0.9, "asymmetry": 0.38}, "In": {"Vzz_1e21_V_per_m2": 1.79, "asymmetry": 0.69, "isotope": "115In", "quadrupole_coupling_size_MHz": 33.5, "highest_NQR_line_MHz": 5.36}, "Al1": {"Vzz_1e21_V_per_m2": 1.52, "asymmetry": 0.85, "Vzz_axis": "along c", "isotope": "27Al", "quadrupole_coupling_size_MHz": 5.38, "highest_NQR_line_MHz": 1.46}, "Al2": {"Vzz_1e21_V_per_m2": 1.57, "asymmetry": 0.72, "Vzz_axis": "along a", "isotope": "27Al", "quadrupole_coupling_size_MHz": 5.55, "highest_NQR_line_MHz": 1.54}, "Al3": {"Vzz_1e21_V_per_m2": 1.31, "asymmetry": 0.95, "Vzz_axis": "at 89° to its shortest bond (to Te)", "isotope": "27Al", "quadrupole_coupling_size_MHz": 4.63, "highest_NQR_line_MHz": 1.23}, "Te1": {"Vzz_1e21_V_per_m2": -27.0, "asymmetry": 0.43}, "Te2": {"Vzz_1e21_V_per_m2": -24.5, "asymmetry": 0.72}, "Te3": {"Vzz_1e21_V_per_m2": -27.6, "asymmetry": 0.52}, "Te4": {"Vzz_1e21_V_per_m2": -27.5, "asymmetry": 0.64}}}, "structure": {"cell": {"a": 8.695, "b": 11.82, "c": 8.694, "beta": 90.23}, "sites": [["Ag", "2a", 0, 0, 0], ["In", "2b", 0, 0.5066, 0.5], ["Al", "2a", 0, 0.5156, 0], ["Al", "2b", 0, 0.9905, 0.5], ["Al", "4c", 0.2397, 0.7537, 0.2458], ["Te", "4c", 0.007, 0.3678, 0.2355], ["Te", "4c", 0.0167, 0.8642, 0.7416], ["Te", "4c", 0.2315, 0.1399, 0.4889], ["Te", "4c", 0.2447, 0.6399, 0.9903]], "relaxed_in": "r²SCAN+rVV10", "starting_structure": "a calculated one from the Materials Project"}, "ground_state": {"method": "r²SCAN+rVV10", "program": "dft", "energy_above_hull_meV_per_atom": 0, "magnetic_order": "none"}, "notes_on_the_results": {"notes": ["By Löwdin's projections, Al1's p orbital along the axis of Vzz holds 0.57 electrons, and the two across it 0.62 each on average; Al2's p orbital along the axis of Vzz holds 0.58 electrons, and the two across it 0.63 each on average; Al3's p orbital along the axis of Vzz holds 0.59 electrons, and the two across it 0.62 each on average. These counts move charge from anions to cations, so they compare only between sites with like neighbours, and to about 0.03 electron. In our tests an imbalance of under 0.2 electron followed the gradient poorly.", "Where the asymmetry is near 1, Vzz's sign and axis say little."]}, "run_times": {"this_property": ["r²SCAN+rVV10 single point with electric field gradients (14 atoms, 96 k-points): 19 s on 16 vCPUs (AMD EPYC).", "r²SCAN+rVV10 single point (14 atoms, 96 k-points): 26 s on 16 vCPUs (AMD EPYC).", "Together these used 12 vCPU-minutes."]}}